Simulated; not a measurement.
{"material": "amorphous SiO₂/largely crystalline HfO₂ with an oxide layer of 50% P and 50% Zr", "family": "dipole layers between amorphous silica and largely crystalline hafnia", "design": {"dopant": "Zr", "codopant": "P", "share": 50}, "added_cations_1e14_per_cm2": {"P": 3.63, "Zr": 3.63}, "method": "Learned potentials made this structure. NEP89 quenched the two films, and PET-MAD relaxed them, and then, with every mass set to 25 u, melted the middle of the stack at 5000 K, held it at 3200 K for 4.5 ps, cooled it to 1400 K in 9 ps and then to 100 K, and relaxed it. r²SCAN at 500 eV (PAW, Γ point, dipole correction) then relaxed it for up to 12 steps, towards 0.12 eV/Å. Atoms tagged 0 stayed where the potentials put them, and those tagged 2 moved as one body. The undoped stacks' and crystalline oxides' values were calculated beforehand in the DFT code, with the same PAW files. A threshold shift is the vacuum step of a blank, which is the same stack with a layer of HfO₂, less this stack's. In trials with P alone, no chain of bonds joined the silica to the hafnia in 3 of 16 cells. The shift of such a cell is that of two separate faces with the oxide between them, and not of a bonded gate stack.", "check_against_measurements": "This method missed its check: for six elements, differences between mean shifts were 0.32 V off, where 0.25 was allowed and predicting no change gives 0.44. That supports a large change's direction, and not its size. The other quantities are unchecked. No measured shift was compared for P. No measured shift was compared for Zr.", "limits": "There is no silicon channel, gate metal or fixed charge, and the layer was put at the interface by hand. The potentials have no explicit long-range electrostatics. PET-MAD's energies favour large dipoles more than r²SCAN's do, so it probably exaggerates differences between layers. The slab's free faces can set its gap. The melt's height is fixed by an assumed volume for each oxide, which the added thickness mostly repeats.", "note": "This is one small glass. Its step scatters from glass to glass by 0.6 to 1.2 V, depending on the layer, so only the mean of many is a prediction. A state's shares are as the DFT code divides it among the atoms, and another division would give other shares.", "zero_of_the_shifts": "The blank only adds HfO₂ to HfO₂, which should shift nothing, yet its vacuum step lies 0.26 ± 0.05 V from that of the stack with no layer, for an unknown cause. So the zero of these shifts is unsure by about that much, and those from the blank were mostly more negative than the measured ones.", "threshold_shift_of_all_cells_V": {"mean": -0.347, "standard_error": 0.082, "cells": 127, "mean_from_the_stack_with_no_layer": -0.082}, "r2SCAN": {"vacuum_step_hafnia_less_silica_eV": -0.318, "slab_gap_eV": 4.028, "highest_filled_state_shares": {"O": 0.95, "Si": 0.0, "Hf": 0.05, "Zr": 0.0, "P": 0.0}, "lowest_empty_state_shares": {"O": 0.33, "Si": 0.01, "Hf": 0.07, "Zr": 0.59, "P": 0.01}, "threshold_shift_V": -1.29, "largest_force_left_eV_per_angstrom": 0.076, "dopants": {"P": {"effective_coordination_number": 3.94, "oxygen_bond_angstrom": 1.537, "share_of_its_oxygens_on_Si": 0.31, "share_of_its_oxygens_on_Hf": 0.44}, "Zr": {"effective_coordination_number": 4.94, "oxygen_bond_angstrom": 2.059, "share_of_its_oxygens_on_Si": 0.28, "share_of_its_oxygens_on_Hf": 0.39}}, "Si_O_Si_bridges": 43, "oxygens_on_one_Si": 10, "O_O_bonds": 0}, "structure_from_the_learned_potentials": {"cell_angstrom": [10.5, 10.5, 29.0], "elements": "O O O Si O Si O Si O O O Si Si O Si O Si O O Si O O O Si Si O O O Si Si O Si O Si O Si O Si O Si O O Si O Si O O O O Si O O O O O O O O O O Si O Si O Si O O O O O Si O Hf Hf O Hf O O O O O O Hf O Hf Hf O Hf O Hf O O O O O Hf Hf Hf O O Hf O Hf O O O O Hf Hf O O O Hf O O O Hf O O Hf O O O Hf O O O O O O Hf O Hf O O O Hf O O Hf O O Hf O Zr Zr O O O P O O Zr O O Zr P O O O P O O O O O O O P O", "tags": "11101001101000111110100100000011100101010110010010110101001111001000111022211212212212111122111211121212112121212212112221222121211121221212122111111111111111111111111111", "positions_angstrom": [[1.899, 6.946, 11.507], [3.55, 4.723, 11.834], [4.339, 0.349, 9.603], [3.048, 6.274, 8.252], [5.963, 6.141, 9.798], [3.704, 4.766, 5.787], [3.866, 1.414, 7.298], [4.096, 10.5, 11.194], [3.495, 1.298, 12.072], [5.513, 8.206, 5.172], [6.857, 4.825, 11.924], [8.765, 9.824, 6.105], [5.03, 0.634, 8.114], [2.208, 0.648, 5.348], [1.68, 8.569, 11.49], [5.515, 10.052, 11.787], [5.669, 7.36, 8.799], [7.949, 9.74, 11.247], [8.412, 1.501, 9.673], [8.962, 6.721, 6.296], [3.66, 6.957, 13.358], [8.94, 5.704, 7.576], [10.147, 10.12, 5.261], [2.741, 5.965, 12.462], [7.987, 1.631, 8.092], [7.657, 6.452, 5.326], [0.04, 3.918, 8.733], [5.44, 9.821, 7.223], [5.764, 9.775, 5.616], [8.961, 4.293, 8.372], [3.11, 9.313, 11.655], [6.563, 8.952, 11.238], [0.876, 1.266, 9.159], [3.611, 1.467, 5.697], [2.461, 5.691, 5.184], [4.227, 6.816, 14.875], [8.666, 0.412, 7.295], [10.436, 2.024, 12.373], [1.766, 6.825, 7.431], [0.702, 10.134, 8.915], [6.324, 6.992, 7.37], [7.887, 4.355, 9.594], [3.582, 4.231, 10.282], [6.371, 1.542, 8.164], [6.106, 6.777, 5.764], [9.915, 0.678, 11.687], [8.414, 3.063, 7.442], [5.112, 5.533, 5.361], [1.413, 9.104, 9.958], [1.471, 6.856, 5.822], [6.206, 8.619, 9.669], [9.678, 9.8, 9.35], [4.819, 0.511, 5.02], [1.773, 5.105, 13.492], [8.879, 8.308, 6.701], [5.143, 3.792, 10.04], [3.632, 4.993, 7.408], [3.628, 3.132, 5.375], [0.614, 8.744, 12.73], [0.32, 3.032, 11.174], [8.956, 0.191, 10.477], [6.699, 7.682, 12.216], [1.202, 9.896, 5.767], [1.726, 8.403, 5.287], [6.489, 4.725, 10.355], [1.096, 9.805, 7.371], [4.09, 7.516, 8.451], [7.354, 10.024, 5.288], [9.213, 2.662, 13.277], [2.519, 3.107, 9.795], [0.917, 2.832, 9.658], [10.402, 6.494, 5.554], [4.262, 9.531, 23.546], [9.519, 9.526, 23.558], [5.409, 0.778, 23.98], [3.162, 9.805, 19.801], [4.591, 6.359, 18.715], [0.482, 2.526, 22.161], [1.77, 4.251, 20.369], [5.734, 6.03, 22.16], [5.405, 4.281, 23.975], [4.315, 0.959, 19.661], [4.258, 6.027, 23.545], [8.265, 2.526, 21.975], [6.12, 1.802, 16.493], [1.6, 0.778, 22.443], [9.602, 4.088, 20.123], [0.529, 8.008, 18.572], [9.431, 2.338, 15.702], [5.792, 4.464, 18.531], [0.485, 9.528, 22.162], [8.26, 6.03, 21.974], [1.327, 8.918, 15.68], [7.106, 2.525, 14.837], [6.863, 5.973, 17.546], [1.594, 7.777, 22.439], [2.923, 2.6, 16.379], [3.08, 2.442, 19.912], [6.897, 8.285, 19.672], [2.968, 0.783, 23.918], [10.124, 0.88, 17.05], [0.162, 7.772, 23.973], [2.927, 5.894, 19.824], [5.404, 7.778, 23.976], [4.229, 0.982, 16.541], [9.815, 9.883, 18.361], [8.223, 0.778, 23.936], [5.821, 7.821, 18.079], [4.259, 2.527, 23.547], [9.885, 2.194, 18.459], [3.008, 6.024, 21.956], [9.862, 8.016, 20.11], [1.596, 4.276, 22.44], [3.013, 9.539, 21.958], [1.372, 6.037, 18.506], [5.74, 9.531, 22.166], [8.234, 2.702, 19.788], [2.129, 2.992, 18.187], [2.965, 4.279, 23.914], [9.516, 2.524, 23.557], [0.48, 6.025, 22.157], [9.57, 4.752, 17.334], [8.219, 7.779, 23.931], [6.85, 4.279, 22.457], [0.162, 4.275, 23.975], [7.651, 0.78, 20.263], [3.012, 2.526, 21.957], [6.992, 2.817, 18.034], [2.966, 7.78, 23.908], [1.825, 0.778, 20.327], [8.493, 9.456, 19.868], [6.853, 4.143, 20.231], [9.514, 6.024, 23.556], [4.432, 9.204, 18.217], [8.218, 4.277, 23.931], [8.268, 9.536, 21.975], [0.363, 4.127, 18.692], [0.166, 0.775, 23.978], [2.238, 7.829, 20.224], [6.854, 0.779, 22.46], [1.545, 1.048, 16.454], [5.739, 2.528, 22.167], [6.849, 7.779, 22.458], [9.781, 7.539, 17.064], [10.391, 8.3, 14.594], [3.042, 9.748, 16.385], [6.462, 10.445, 15.22], [3.306, 2.504, 14.292], [2.909, 5.572, 9.66], [7.586, 9.869, 16.045], [4.238, 8.106, 15.818], [8.619, 7.114, 14.442], [8.612, 6.115, 16.442], [7.222, 8.503, 16.65], [2.989, 0.013, 14.226], [7.146, 6.17, 13.383], [2.801, 1.311, 13.5], [0.594, 6.347, 15.189], [3.095, 5.774, 15.542], [1.436, 4.011, 15.742], [8.555, 3.024, 14.678], [1.966, 9.451, 18.171], [4.212, 4.132, 19.734], [5.699, 6.16, 14.733], [1.257, 1.606, 13.243], [4.787, 3.428, 16.911], [7.727, 0.465, 17.17], [8.451, 4.568, 14.7], [1.679, 5.313, 15.034], [9.033, 9.837, 15.423]]}, "structure_after_r2SCAN": {"cell_angstrom": [10.5, 10.5, 29.0], "elements": "O O O Si O Si O Si O O O Si Si O Si O Si O O Si O O O Si Si O O O Si Si O Si O Si O Si O Si O Si O O Si O Si O O O O Si O O O O O O O O O O Si O Si O Si O O O O O Si O Hf Hf O Hf O O O O O O Hf O Hf Hf O Hf O Hf O O O O O Hf Hf Hf O O Hf O Hf O O O O Hf Hf O O O Hf O O O Hf O O Hf O O O Hf O O O O O O Hf O Hf O O O Hf O O Hf O O Hf O Zr Zr O O O P O O Zr O O Zr P O O O P O O O O O O O P O", "tags": "11101001101000111110100100000011100101010110010010110101001111001000111022211212212212111122111211121212112121212212112221222121211121221212122111111111111111111111111111", "positions_angstrom": [[2.029, 7.044, 11.433], [3.628, 4.763, 11.776], [4.34, 0.365, 9.567], [3.048, 6.274, 8.252], [5.984, 6.176, 9.794], [3.704, 4.766, 5.787], [3.866, 1.414, 7.298], [4.179, 10.589, 11.166], [3.521, 1.42, 11.925], [5.513, 8.206, 5.172], [6.912, 4.904, 11.912], [8.765, 9.824, 6.105], [5.03, 0.634, 8.114], [2.208, 0.648, 5.348], [1.827, 8.663, 11.456], [5.64, 10.236, 11.719], [5.674, 7.389, 8.798], [8.044, 9.715, 11.212], [8.432, 1.502, 9.661], [8.962, 6.721, 6.296], [3.851, 7.039, 13.223], [8.94, 5.704, 7.576], [10.147, 10.12, 5.261], [2.88, 6.059, 12.376], [7.987, 1.631, 8.092], [7.657, 6.452, 5.326], [0.04, 3.918, 8.733], [5.44, 9.821, 7.223], [5.764, 9.775, 5.616], [8.961, 4.293, 8.372], [3.276, 9.356, 11.645], [6.6, 9.039, 11.197], [0.912, 1.319, 9.09], [3.611, 1.467, 5.697], [2.461, 5.691, 5.184], [4.399, 6.973, 14.754], [8.666, 0.412, 7.295], [10.528, 2.106, 12.304], [1.766, 6.825, 7.431], [0.77, 10.188, 8.907], [6.324, 6.992, 7.37], [7.908, 4.374, 9.596], [3.635, 4.239, 10.239], [6.371, 1.542, 8.164], [6.106, 6.777, 5.764], [9.969, 0.757, 11.659], [8.414, 3.063, 7.442], [5.112, 5.533, 5.361], [1.556, 9.23, 9.942], [1.471, 6.856, 5.822], [6.21, 8.672, 9.638], [9.765, 9.825, 9.359], [4.819, 0.511, 5.02], [1.895, 5.265, 13.426], [8.879, 8.308, 6.701], [5.2, 3.816, 10.007], [3.632, 4.993, 7.408], [3.628, 3.132, 5.375], [0.774, 8.886, 12.673], [0.464, 3.091, 11.121], [9.019, 0.217, 10.47], [6.652, 7.766, 12.165], [1.202, 9.896, 5.767], [1.726, 8.403, 5.287], [6.521, 4.766, 10.359], [1.096, 9.805, 7.371], [4.09, 7.516, 8.451], [7.354, 10.024, 5.288], [9.317, 2.842, 13.125], [2.602, 3.111, 9.701], [0.993, 2.871, 9.597], [10.402, 6.494, 5.554], [4.579, 9.885, 23.302], [9.836, 9.88, 23.314], [5.726, 1.132, 23.736], [3.446, 10.149, 19.574], [4.844, 6.689, 18.471], [0.799, 2.88, 21.917], [2.071, 4.598, 20.121], [6.051, 6.384, 21.917], [5.722, 4.634, 23.731], [4.62, 1.292, 19.387], [4.575, 6.381, 23.301], [8.582, 2.88, 21.731], [6.333, 2.081, 16.342], [1.917, 1.132, 22.199], [9.917, 4.405, 19.917], [0.79, 8.337, 18.329], [9.595, 2.62, 15.535], [6.067, 4.783, 18.309], [0.802, 9.881, 21.919], [8.577, 6.383, 21.73], [1.588, 9.08, 15.566], [7.252, 2.858, 14.686], [7.115, 6.292, 17.335], [1.912, 8.13, 22.195], [3.163, 2.86, 16.2], [3.408, 2.779, 19.689], [7.144, 8.642, 19.4], [3.286, 1.136, 23.674], [10.382, 1.195, 16.842], [0.479, 8.126, 23.729], [3.194, 6.244, 19.584], [5.721, 8.132, 23.732], [4.454, 1.252, 16.331], [10.083, 10.2, 18.125], [8.54, 1.132, 23.692], [6.068, 8.133, 17.82], [4.576, 2.881, 23.304], [10.162, 2.509, 18.24], [3.324, 6.378, 21.712], [10.109, 8.341, 19.845], [1.913, 4.63, 22.197], [3.33, 9.892, 21.714], [1.633, 6.372, 18.258], [6.057, 9.884, 21.922], [8.528, 3.05, 19.559], [2.398, 3.256, 17.993], [3.282, 4.633, 23.67], [9.834, 2.877, 23.314], [0.797, 6.379, 21.914], [9.778, 5.043, 17.188], [8.536, 8.132, 23.687], [7.167, 4.632, 22.213], [0.478, 4.628, 23.731], [7.934, 1.128, 20.026], [3.329, 2.879, 21.713], [7.251, 3.129, 17.82], [3.282, 8.134, 23.664], [2.138, 1.127, 20.089], [8.745, 9.797, 19.622], [7.157, 4.502, 19.982], [9.831, 6.378, 23.313], [4.688, 9.523, 17.962], [8.536, 4.631, 23.687], [8.586, 9.889, 21.731], [0.657, 4.436, 18.479], [0.483, 1.129, 23.734], [2.493, 8.173, 19.99], [7.171, 1.133, 22.216], [1.781, 1.312, 16.239], [6.056, 2.882, 21.923], [7.166, 8.133, 22.214], [9.984, 7.883, 16.814], [10.557, 8.531, 14.558], [3.3, 9.984, 16.208], [6.715, 10.783, 14.997], [3.39, 2.721, 14.088], [2.89, 5.562, 9.644], [7.811, 10.187, 15.842], [4.476, 8.307, 15.63], [8.766, 7.359, 14.264], [8.855, 6.385, 16.26], [7.437, 8.801, 16.376], [3.192, 0.202, 14.1], [7.285, 6.306, 13.31], [2.895, 1.479, 13.38], [0.695, 6.53, 15.076], [3.209, 6.016, 15.451], [1.577, 4.226, 15.679], [8.711, 3.285, 14.512], [2.224, 9.793, 17.981], [4.502, 4.481, 19.512], [5.847, 6.253, 14.668], [1.329, 1.672, 13.191], [5.018, 3.706, 16.714], [7.925, 0.727, 17.015], [8.683, 4.826, 14.509], [1.801, 5.521, 14.953], [9.264, 10.166, 15.236]]}, "run_times": ["melt and quench of 2 cells with the learned potential PET-MAD, 64 runs (170 atoms): 2,089 to 5,265 s each on 4 vCPUs (AMD EPYC, Intel Xeon).", "r²SCAN relaxation, 128 runs (170 atoms): 126 to 1,198 s each on 16 vCPUs (AMD EPYC, Intel Xeon).", "HSE06 single point, 4 runs (170 atoms): 763 to 935 s each on 16 vCPUs (Intel Xeon)."]}